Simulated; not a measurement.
{"formula": "Rb2AcNpO6", "space_group": "Fm-3m", "property": "electric field gradients and quadrupole couplings", "method": {"name": "r²SCAN", "program": "dft", "known_error": "In our tests on 74 crystals, 83 quadrupole couplings of various elements lay typically 10% from the measured ones, and within 25% four times in five, though small ones can be far off."}, "notes": ["The gradients are for atoms at rest. Vzz is the tensor's principal value of largest size. A coupling is the size of eQVzz/h, for the isotope's tabulated quadrupole moment Q (Stone, IAEA, INDC(NDS)-0833, 2021).", "Spin–orbit coupling is left out, which can move the gradients at and beside Np. In our tests it moved some heavy elements' by next to nothing, and Bi's in Bi₂Se₃ by over half.", "The remaining notes are on the crystal's structure and ground state.", "Where empty 5f levels set the gap, that in r²SCAN can be far narrower than a hybrid functional's, and we haven't tested it against measurement.", "With spin–orbit coupling a gap in r²SCAN is usually too narrow, so it needn't be nearer the real one than the gap without."], "structure": {"cell": {"a": 8.987}, "sites": [["Rb", "8c", 0.25, 0.25, 0.25], ["Ac", "4a", 0, 0, 0], ["Np", "4b", 0.5, 0.5, 0.5], ["O", "24e", 0.2752, 0, 0]], "relaxed_in": "r²SCAN", "starting_structure": "a calculated one from the Alexandria database"}, "values": {"sites": {"Rb": {"Vzz_1e21_V_per_m2": 0.0}, "Ac": {"Vzz_1e21_V_per_m2": 0.0}, "Np": {"Vzz_1e21_V_per_m2": 0.0}, "O": {"Vzz_1e21_V_per_m2": 2.95, "asymmetry": 0.0, "Vzz_axis": "along ⟨100⟩ (towards a neighbouring Np)", "isotope": "17O", "quadrupole_coupling_size_MHz": 1.83, "highest_NQR_line_MHz": 0.548}}}, "ground_state": {"method": "r²SCAN", "program": "dft", "energy_above_hull_meV_per_atom": 14, "magnetic_order": "none"}, "notes_on_the_results": {"notes": ["Among the atoms of O, Vzz lies along 3 different directions.", "By Löwdin's projections, O's p orbital along the axis of Vzz holds 1.50 electrons, and the two across it 1.65 each on average. These counts move charge from anions to cations, so they compare only between sites with like neighbours, and to about 0.03 electron. In our tests an imbalance of under 0.2 electron followed the gradient poorly."]}, "run_times": {"this_property": ["r²SCAN single point with electric field gradients (10 atoms, 6×6×6 k-mesh): 9 s on 4 vCPUs (AMD EPYC).", "r²SCAN single point (10 atoms, 6×6×6 k-mesh): 20 s on 4 vCPUs (Intel Xeon).", "Together these used 1.9 vCPU-minutes."]}}